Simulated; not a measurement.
{"formula": "Ba2Pt6ZnB", "space_group": "R-3m", "property": "relaxed structure and formation energy", "method": {"name": "r²SCAN", "program": "our DFT code", "known_error": "On alloys and other crystals with few anions or none in our tests, it missed measured formation enthalpies by 0.05 eV per atom and volumes by 1.5% on average. Its competing phases and elements may have used any of our builds. Put on one zero, their energies agreed within 0.13 meV per atom in nine of ten, but about one magnetic run in fifty ended in another state."}, "notes": ["A learned potential took the relaxation's first steps, and DFT finished it. No distortion of lower symmetry was looked for, except any that an order of spins or orbitals brings, so the crystal may be unstable against one.", "The values with spin–orbit coupling rest on a further run, with no atom moved. All the others leave it out. In our tests on six compounds, our DFT code and VASP differed by 0.01 eV per atom on average in the coupling's effect on the formation energy.", "The hull is built from a list of measured and predicted phases of these elements, in the same method. Most of those were relaxed by a learned potential and then loosely by DFT, which in a few left the potential's cell as it was.", "In our tests the cohesive energies of 22 transition metals missed by 0.4 eV per atom on average, and a compound carries its elements' errors in proportion.", "The states at the Fermi level are averaged over about 0.1 eV.", "Our list of phases has no other structure of this formula, so none was compared."], "structure": {"cell": {"a": 5.957, "c": 19.011}, "sites": [["Ba", "6c", 0, 0, 0.2866], ["Pt", "18h", 0.1519, 0.8481, 0.1112], ["Zn", "3a", 0, 0, 0], ["B", "3b", 0, 0, 0.5]], "relaxed_in": "r²SCAN", "before_relaxation": {"source": "a calculated one from the Alexandria database", "space_group": "R-3m", "cell": {"a": 6.067, "c": 18.979}, "sites": [["Ba", "6c", 0, 0, 0.2865], ["Pt", "18h", 0.1502, 0.8498, 0.1129], ["Zn", "3a", 0, 0, 0], ["B", "3b", 0, 0, 0.5]]}}, "values": {"formation_energy_eV_per_atom": -0.668, "energy_above_hull_meV_per_atom": 70, "cohesive_energy_eV_per_atom": 5.25, "band_gap_eV": 0.0, "states_at_fermi_level_per_eV_per_atom": 0.37, "unenhanced_sommerfeld_coefficient_mJ_per_K2_per_mol_of_atoms": 0.87, "density_g_per_cm3": 12.97, "volume_Å3_per_atom": 19.48, "magnetic_order": "none", "formation_energy_with_spin_orbit_eV_per_atom": -0.63, "band_gap_with_spin_orbit_eV": 0.0, "states_at_fermi_level_with_spin_orbit_per_eV_per_atom": 0.37, "dimensions_of_bonding": 3, "is_polar": false, "nearest_neighbours_Å": {"Pt–B": 2.15, "Pt–Zn": 2.63, "Ba–Pt": 3.22}, "neighbours": {"Ba": "12 Pt (6 at 3.22, 3 at 3.54 and 3 at 3.68 Å), 3 Zn at 3.55 Å and 3 Ba at 3.87 Å", "Pt": "1 B at 2.15 Å, 1 Zn at 2.63 Å, 4 Pt (2 at 2.72 and 2 at 2.82 Å) and 4 Ba (2 at 3.22, 1 at 3.54 and 1 at 3.68 Å) [2 more Pt at 3.24 Å]", "Zn": "6 Pt at 2.63 Å and 6 Ba at 3.55 Å [icosahedron]", "B": "6 Pt at 2.15 Å [BPt₆ octahedron, angles 82 to 98°]"}, "lowest_mixture_of_other_formulas": [{"formula": "BaPt4B", "space_group": "Pnma", "share_of_atoms": 0.45, "formation_energy_eV_per_atom": -0.655, "structure_is_by_analogy": true}, {"formula": "BaPt3Zn2", "space_group": "P6/mmm", "share_of_atoms": 0.3, "formation_energy_eV_per_atom": -0.799, "structure_is_from": "Alexandria"}, {"formula": "BaPt2", "space_group": "Fd-3m", "share_of_atoms": 0.15, "formation_energy_eV_per_atom": -0.863, "structure_is_from": "the Materials Project"}, {"formula": "BaPt2B", "space_group": "Ima2", "share_of_atoms": 0.1, "formation_energy_eV_per_atom": -0.746, "structure_is_by_analogy": true}], "energy_above_that_mixture_meV_per_atom": 70}, "notes_on_the_results": {"notes": ["The formation energy is relative to bcc Ba, fcc Pt, hcp Zn and α-rhombohedral B.", "No lower state came from starting with parallel spins."]}, "run_times": {"relaxation_and_ground_state": ["The learned potential PET-MAD, first guess at the structure, which DFT may not use (10 atoms): 12 s on 4 vCPUs (AMD EPYC).", "Our DFT code, r²SCAN single point, 5 runs (10 atoms): from 18 s (4×4×4 k-mesh, spin-polarised) to 38 s (675 k-points) on 4 vCPUs (Intel Xeon), summing to 2.1 min.", "Our DFT code, r²SCAN relaxation (10 atoms, 200 k-points, 5 steps): 10 s on 16 vCPUs (AMD EPYC).", "Our DFT code, r²SCAN single point with band energies (10 atoms, 245 k-points, bands at 162 k-points): 14 s on 16 vCPUs (AMD EPYC).", "Our DFT code, r²SCAN single point with density of states (10 atoms, 108 k-points, 864-point k-mesh for the density of states): 35 s on 4 vCPUs (Intel Xeon).", "Our DFT code, r²SCAN+SOC single point with density of states (10 atoms, 108 k-points, 864-point k-mesh for the density of states): 42 s on 16 vCPUs (Intel Xeon).", "Together these used 29 vCPU-minutes."]}}